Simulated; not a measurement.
{"molecule": "Si(OH)(OEt)3", "what": "How triethoxy(hydroxy)silane ionises, takes up an electron and breaks into ions, in the gas", "formula": "C6H16O4Si", "ligands": {"OH": "hydroxo", "OEt": "ethoxo"}, "about": "Each species is calculated as one molecule in vacuum, in its lowest form found. Molecules are chosen to fill series, and some have never been made.", "series": ["The ions of Si(OEt)3X, in the gas", "The ions of Si(OH)X3, in the gas", "The ions of Si(OH)₄₋ₙ(OEt)ₙ, in the gas", "The ions of Si(OH)(OEt)ₙ, in the gas", "Ions by the loss of X from Si(OEt)3X, in the gas", "Ions by the loss of OH from Si(OH)X3, in the gas", "Ions by the loss of OH from Si(OH)₄₋ₙ(OEt)ₙ, in the gas", "Ions by the loss of OH from Si(OH)(OEt)ₙ, in the gas", "Ions by the loss of OEt from Si(OEt)3X, in the gas", "Ions by the loss of X from Si(OH)X3, in the gas", "Ions by the loss of OEt from Si(OH)₄₋ₙ(OEt)ₙ, in the gas", "Ions by the loss of OEt from Si(OH)(OEt)ₙ, in the gas"], "method": {"program": "PySCF 2.15.1, with density fitting. Our own code converges most of its orbitals, by direct minimisation, moves the atoms, and does some of its sums in a faster order.", "structures": "Relaxed in ωB97X-D3(BJ) and def2-TZVP (def2-SVP on C and H past 12 atoms), with core potentials beyond Kr, and with diffuse s and p functions for an anion. Differences of its forces gave the harmonic vibrations. Hirshfeld's charges and spins rest on spherical, spin-restricted Hartree–Fock atoms in their ground configurations, with fractional fillings.", "search": "A neutral's shapes, conformers and spins were searched with the learned potential OrbMol-v2, and then with DFT. Each ion was relaxed in its likely spins, first in def2-SVP, from the neutral's structure, from forms that the potential proposed and, with up to 8 atoms, from stretched and bent ones. It's the lowest form that any start reached, even if its bonds changed. Other isomers weren't searched for, and may lie lower.", "energies": "Differences of single points on those structures, with all electrons and scalar relativity (X2C), in x2c-TZVPPall with diffuse s, p and d functions (on H, x2c-TZVPall with a diffuse s). Each electronic state is the lowest found in ωB97X-D3(BJ), and the other methods start from it. Open shells are unrestricted, and so is a singlet where that was found to lower it. The main method is ωB97M-V, whose VV10 term is added after convergence, and B2GP-PLYP is a double hybrid. Each species has the spin that is lowest in ωB97M-V, unless all three other functionals put another lower. PBE0, and r²SCAN more so, tend to spread a hole or an extra electron too widely, which makes such ions too stable. An anion counts only if it holds its electron, in ωB97M-V and at its own structure, since the energy of one that doesn't depends on the basis.", "shared_terms": "Every method's value includes the same spin–orbit shift, from two-component X2C with Boettger's screening, in a split-valence basis, with 30% exact and 70% non-collinear Slater exchange, whose spin part is scaled where a transition metal's spin would otherwise change. In tests that scaling itself lowered a state by up to 0.14 eV (2% of an ionisation energy), and which states had it isn't recorded. The shift can also miss much of a degenerate level's lowering, which matters most in small radicals of heavy metals. Adiabatic values and thresholds are for 0 K, with the same unscaled zero-point energies. Vertical ones have none. An affinity is positive where the anion lies below the neutral.", "neutrals_whose_search_was_refined_in_PBE0-D3(BJ)_in_dft": ["Si(OH)(OEt)3", "Si(OEt)3", "OH", "OEt"]}, "checks_against_measurements": ["On 58 measured vertical ionisation energies of main-group molecules (all closed-shell, and mostly halides, hydrides and organics), ωB97M-V is off by a mean of 0.14 eV (1.3%), which passes the limit of 3% that was set beforehand, as do its trends. It had no case like this one, so this counts as unchecked.", "On 34 measured adiabatic ionisation energies of main-group molecules (mostly small hydrides, halides and alkyls, and none of Ga, In, Sn or Zn), ωB97M-V is off by a mean of 0.16 eV (1.6%), which passes the limit of 3% that was set beforehand, as do its trends. It had no case like this one, so this counts as unchecked.", "On 16 measured thresholds of dissociative ionisation (of halomethanes, three hydrides and three carbonyls), ωB97M-V is off by a mean of 0.25 eV (2.1%), which passes the limit of 3% that was set beforehand, as do its trends. It had no case like this one, so this counts as unchecked.", "Vertical affinities and the other thresholds have no check of their own."], "check_of_the_search": "120 of these molecules, of up to 25 atoms, were drawn at random and calculated again from other starts, with twice the search. Of 63 main-group ones, 59 kept their ionisation energies and adiabatic affinity within 0.05 eV (about 0.5% of an ionisation energy), and in 1 a value changed by over 0.2 eV or only one search found the ion. Of 57 with a transition metal, 54 kept their ionisation energies and adiabatic affinity within 0.05 eV (about 0.5% of an ionisation energy), and in none a value changed by over 0.2 eV or only one search found the ion.", "check_in_a_second_code": "Psi4 1.11 repeated ωB97M-V's single points for 56 small molecules drawn at random, from its own first guess and with no search for the electronic state. Of 99 adiabatic ionisation energies and affinities, 88 agree within 0.02 eV (about 0.2% of an ionisation energy, or 1% of an affinity), and 9 differ by over 0.1 eV. In 8 of those Psi4's total energies are the higher, as they would be if it stopped in a higher state. The median difference is 0.3 meV. ", "doubts": ["Some of these results are doubtful; see the notes after them."], "ionisation": {"vertical_ionisation_energy": {"eV": {"ωB97M-V": 10.15, "PBE0-D3(BJ)": 9.66, "r²SCAN-D4": 9.21, "B2GP-PLYP-D3(BJ)": 10.07}, "agreement": "They agree on its sign, and span 0.94 eV (9% of ωB97M-V's).", "of_which_eV": {"spin–orbit": 0.0}}, "adiabatic_ionisation_energy": {"eV": {"ωB97M-V": 9.42, "PBE0-D3(BJ)": 9.19, "r²SCAN-D4": 8.96, "B2GP-PLYP-D3(BJ)": 9.48}, "agreement": "They agree on its sign, and span 0.52 eV (6% of ωB97M-V's).", "of_which_eV": {"zero-point": -0.08, "spin–orbit": 0.0}}, "the_ion's_relaxation_from_the_neutral's_structure_in_ωB97M-V_eV": -0.65, "the_orbital_that_is_emptied_in_ωB97M-V": {"percent_on": {"O 2p": 73, "C 2p": 17, "H 1s": 7}, "rms_radius_Å": 2.1, "without_that_electron_it_is_a": "doublet"}}, "attachment": {"notes": ["At the neutral's structure, Si(OH)(OEt)3⁻ isn't bound in these calculations, so no vertical affinity is given.", "No form of Si(OH)(OEt)3⁻ was found that holds its electron and lies less than 1 eV above Si(OH)(OEt)3, in ωB97X-D3(BJ) and without zero-point energy."]}, "breaking": {"a_threshold_is": "The least energy that an electron has to bring, for two parts at rest in their lowest forms. An ion can appear later than that, since no barrier or rate of breaking is calculated, and attachment happens only at the molecule's resonances, which aren't calculated either. A negative threshold means that the step gives out energy. To break a bond into neutrals or an ion pair, an electron usually has to excite the molecule first, which can take several eV more than the energy given. Only the breaks that are listed were calculated, and another, such as one within a ligand or the loss of H2 or HX, may need less.", "breaks": [{"parts": [{"species": "Si(OEt)3", "name": "triethoxosilicon", "spins": {"Si(OEt)3": "doublet", "Si(OEt)3⁺": "singlet", "Si(OEt)3⁻": "singlet"}, "in_ωB97M-V_eV": {"adiabatic ionisation energy": 5.68, "adiabatic electron affinity": 1.59}}, {"species": "OH", "name": "hydroxyl radical", "spins": {"OH": "doublet", "OH⁺": "triplet", "OH⁻": "singlet"}, "in_ωB97M-V_eV": {"adiabatic ionisation energy": 12.98, "adiabatic electron affinity": 1.7}}], "thresholds": [{"bond dissociation energy at 0 K": "Si(OH)(OEt)3 → Si(OEt)3 + OH", "eV": {"ωB97M-V": 5.95, "PBE0-D3(BJ)": 5.64, "r²SCAN-D4": 5.62, "B2GP-PLYP-D3(BJ)": 5.83}, "agreement": "They agree on its sign, and span 0.33 eV (6% of ωB97M-V's).", "of_which_eV": {"zero-point": -0.21, "spin–orbit": 0.0}}, {"dissociative ionisation": "e⁻ + Si(OH)(OEt)3 → Si(OEt)3⁺ + OH + 2 e⁻", "eV": {"ωB97M-V": 11.63, "PBE0-D3(BJ)": 11.52, "r²SCAN-D4": 11.53, "B2GP-PLYP-D3(BJ)": 11.54}, "agreement": "They agree on its sign, and span 0.11 eV (1% of ωB97M-V's).", "of_which_eV": {"zero-point": -0.16, "spin–orbit": 0.0}, "dissociation_energy_of_Si(OH)(OEt)3⁺_into_these_in_ωB97M-V_eV": 2.21}, {"dissociative ionisation": "e⁻ + Si(OH)(OEt)3 → Si(OEt)3 + OH⁺ + 2 e⁻", "eV": {"ωB97M-V": 18.92, "PBE0-D3(BJ)": 18.59, "r²SCAN-D4": 18.61, "B2GP-PLYP-D3(BJ)": 18.76}, "agreement": "They agree on its sign, and span 0.33 eV (2% of ωB97M-V's).", "of_which_eV": {"zero-point": -0.25, "spin–orbit": 0.0}, "dissociation_energy_of_Si(OH)(OEt)3⁺_into_these_in_ωB97M-V_eV": 9.51}, {"dissociative attachment": "e⁻ + Si(OH)(OEt)3 → Si(OEt)3⁻ + OH", "eV": {"ωB97M-V": 4.35, "PBE0-D3(BJ)": 4.3, "r²SCAN-D4": 4.35, "B2GP-PLYP-D3(BJ)": 4.48}, "agreement": "They agree on its sign, and span 0.18 eV (4% of ωB97M-V's).", "of_which_eV": {"zero-point": -0.28, "spin–orbit": 0.0}}, {"dissociative attachment": "e⁻ + Si(OH)(OEt)3 → Si(OEt)3 + OH⁻", "eV": {"ωB97M-V": 4.24, "PBE0-D3(BJ)": 4.06, "r²SCAN-D4": 4.0, "B2GP-PLYP-D3(BJ)": 4.09}, "agreement": "They agree on its sign, and span 0.24 eV (6% of ωB97M-V's).", "of_which_eV": {"zero-point": -0.2, "spin–orbit": 0.0}}, {"ion pair": "e⁻ + Si(OH)(OEt)3 → Si(OEt)3⁺ + OH⁻ + e⁻", "eV": {"ωB97M-V": 9.92, "PBE0-D3(BJ)": 9.94, "r²SCAN-D4": 9.92, "B2GP-PLYP-D3(BJ)": 9.8}, "agreement": "They agree on its sign, and span 0.14 eV (1% of ωB97M-V's).", "of_which_eV": {"zero-point": -0.16, "spin–orbit": 0.0}}]}, {"parts": [{"species": "Si(OH)(OEt)2", "name": "diethoxo(hydroxo)silicon", "spins": {"Si(OH)(OEt)2": "doublet", "Si(OH)(OEt)2⁺": "singlet", "Si(OH)(OEt)2⁻": "singlet"}, "in_ωB97M-V_eV": {"adiabatic ionisation energy": 5.93, "adiabatic electron affinity": 1.56}}, {"species": "OEt", "name": "ethoxyl radical", "spins": {"OEt": "doublet", "OEt⁺": "singlet", "OEt⁻": "singlet"}, "in_ωB97M-V_eV": {"adiabatic ionisation energy, to OEt⁺ (rearranged)": 6.28, "adiabatic electron affinity": 1.55}, "notes": ["OEt⁺ has 1 stretched or broken C–H bond (1.89 Å) and 1 new O–H contact at a bonding distance (0.98 Å).", "In the search's def2-SVP, the lowest form with the neutral's bonds is a triplet 3.9 eV higher, which may not be a minimum."]}], "thresholds": [{"bond dissociation energy at 0 K": "Si(OH)(OEt)3 → Si(OH)(OEt)2 + OEt", "eV": {"ωB97M-V": 5.35, "PBE0-D3(BJ)": 5.0, "r²SCAN-D4": 4.94, "B2GP-PLYP-D3(BJ)": 5.31}, "agreement": "They agree on its sign, and span 0.41 eV (8% of ωB97M-V's).", "of_which_eV": {"zero-point": -0.25, "spin–orbit": 0.0}}, {"dissociative ionisation": "e⁻ + Si(OH)(OEt)3 → Si(OH)(OEt)2⁺ + OEt + 2 e⁻", "eV": {"ωB97M-V": 11.28, "PBE0-D3(BJ)": 11.13, "r²SCAN-D4": 11.11, "B2GP-PLYP-D3(BJ)": 11.28}, "agreement": "They agree on its sign, and span 0.17 eV (2% of ωB97M-V's).", "of_which_eV": {"zero-point": -0.2, "spin–orbit": 0.0}, "dissociation_energy_of_Si(OH)(OEt)3⁺_into_these_in_ωB97M-V_eV": 1.86}, {"dissociative ionisation": "e⁻ + Si(OH)(OEt)3 → Si(OH)(OEt)2 + OEt⁺ (rearranged) + 2 e⁻", "eV": {"ωB97M-V": 11.63, "PBE0-D3(BJ)": 11.41, "r²SCAN-D4": 11.38, "B2GP-PLYP-D3(BJ)": 11.59}, "agreement": "They agree on its sign, and span 0.25 eV (2% of ωB97M-V's).", "of_which_eV": {"zero-point": -0.13, "spin–orbit": 0.0}, "dissociation_energy_of_Si(OH)(OEt)3⁺_into_these_in_ωB97M-V_eV": 2.21}, {"dissociative attachment": "e⁻ + Si(OH)(OEt)3 → Si(OH)(OEt)2⁻ + OEt", "eV": {"ωB97M-V": 3.78, "PBE0-D3(BJ)": 3.69, "r²SCAN-D4": 3.72, "B2GP-PLYP-D3(BJ)": 3.98}, "agreement": "They agree on its sign, and span 0.29 eV (8% of ωB97M-V's).", "of_which_eV": {"zero-point": -0.3, "spin–orbit": 0.0}}, {"dissociative attachment": "e⁻ + Si(OH)(OEt)3 → Si(OH)(OEt)2 + OEt⁻", "eV": {"ωB97M-V": 3.8, "PBE0-D3(BJ)": 3.54, "r²SCAN-D4": 3.45, "B2GP-PLYP-D3(BJ)": 3.7}, "agreement": "They agree on its sign, and span 0.35 eV (9% of ωB97M-V's).", "of_which_eV": {"zero-point": -0.24, "spin–orbit": 0.0}}, {"ion pair": "e⁻ + Si(OH)(OEt)3 → Si(OH)(OEt)2⁺ + OEt⁻ + e⁻", "eV": {"ωB97M-V": 9.73, "PBE0-D3(BJ)": 9.67, "r²SCAN-D4": 9.62, "B2GP-PLYP-D3(BJ)": 9.68}, "agreement": "They agree on its sign, and span 0.11 eV (1% of ωB97M-V's).", "of_which_eV": {"zero-point": -0.2, "spin–orbit": 0.0}}]}], "notes": ["In ωB97M-V the lowest dissociative ionisation here is e⁻ + Si(OH)(OEt)3 → Si(OH)(OEt)2⁺ + OEt + 2 e⁻, at 11.28 eV. It's the lowest in the other methods too.", "In ωB97M-V the lowest dissociative attachment here is e⁻ + Si(OH)(OEt)3 → Si(OH)(OEt)2⁻ + OEt, at 3.78 eV. Another is lower in PBE0-D3(BJ), r²SCAN-D4 and B2GP-PLYP-D3(BJ)."]}, "structures": [{"species": "Si(OH)(OEt)3", "spin": "singlet", "in_ωB97X-D3(BJ)": {"parts": [{"part": "Si", "count": 1, "Hirshfeld_charge_e": 0.55}, {"part": "OH", "count": 1, "distances_Å": {"Si–O": 1.639}, "Hirshfeld_charge_e": -0.14}, {"part": "OEt", "count": 3, "distances_Å": {"Si–O": 1.63}, "Hirshfeld_charge_e": -0.13}], "angles_degrees": {"O–Si–O": [106, 107, 116]}, "zero_point_energy_eV": 6.283, "atoms_Å": "Si 0.000 0.000 0.000; O -0.740 1.402 -0.419; H -1.597 1.313 -0.845; C -0.085 0.716 3.297; C 0.815 1.306 2.224; O 1.068 0.379 1.171; H 0.362 -0.198 3.718; H -0.230 1.441 4.114; H -1.072 0.457 2.884; H 0.367 2.224 1.806; H 1.796 1.576 2.649; C -0.231 -2.845 1.742; C -1.025 -2.445 0.508; O -1.193 -1.031 0.416; H -0.723 -2.478 2.656; H 0.787 -2.427 1.708; H -0.152 -3.942 1.804; H -2.038 -2.879 0.544; H -0.532 -2.816 -0.405; C 2.240 1.012 -2.204; C 2.182 -0.360 -1.551; O 0.854 -0.725 -1.181; H 1.915 1.797 -1.503; H 1.586 1.050 -3.088; H 3.270 1.239 -2.521; H 2.536 -1.135 -2.250; H 2.830 -0.388 -0.659"}}, {"species": "Si(OH)(OEt)3⁺", "spin": "doublet", "⟨S²⟩_in_ωB97M-V": 0.75, "starts_relaxed": {"by the learned potential": 40, "by DFT": 3}, "in_ωB97X-D3(BJ)": {"parts": [{"part": "Si", "count": 1, "Hirshfeld_charge_e": 0.61, "Hirshfeld_spin": 0.01}, {"part": "OH", "count": 1, "distances_Å": {"Si–O": 1.601}, "Hirshfeld_charge_e": -0.07, "Hirshfeld_spin": 0.01}, {"part": "OEt", "count": 1, "distances_Å": {"Si–O": 1.593}, "Hirshfeld_charge_e": 0.0, "Hirshfeld_spin": 0.06}, {"part": "OEt", "count": 1, "distances_Å": {"Si–O": 1.781}, "Hirshfeld_charge_e": 0.47, "Hirshfeld_spin": 0.91}, {"part": "OEt", "count": 1, "distances_Å": {"Si–O": 1.594}, "Hirshfeld_charge_e": 0.0, "Hirshfeld_spin": 0.0}], "angles_degrees": {"O–Si–O": [101, 103, 113, 115, 120]}, "zero_point_energy_eV": 6.203, "atoms_Å": "Si 0.000 0.000 0.000; O -0.939 1.248 -0.353; H -1.305 1.414 -1.228; C -0.439 0.927 3.221; C 0.735 1.251 2.320; O 0.902 0.242 1.291; H -0.313 -0.059 3.693; H -0.511 1.680 4.020; H -1.388 0.942 2.661; H 0.608 2.227 1.829; H 1.683 1.258 2.877; C -0.079 -3.041 1.637; C -1.035 -2.559 0.459; O -1.158 -1.206 0.613; H -0.515 -2.759 2.604; H 0.914 -2.592 1.506; H -0.037 -4.134 1.530; H -2.017 -3.027 0.632; H -0.552 -2.820 -0.495; C 2.121 0.917 -2.157; C 1.968 -0.551 -1.816; O 0.698 -0.827 -1.171; H 2.112 1.545 -1.250; H 1.323 1.254 -2.837; H 3.085 1.084 -2.660; H 1.984 -1.179 -2.718; H 2.766 -0.893 -1.139"}}], "notes_on_the_results": {"doubts": ["OEt keeps 1 imaginary mode, of up to 64i cm⁻¹, which pushing the atoms that way didn't remove."]}, "run_times": ["ωB97X-D3(BJ) relaxations of a neutral species, with its vibrations, and its single points in four functionals and with spin–orbit coupling, and its ions at that structure, its Hartree–Fock orbitals and its dipole in small fields, in PySCF (27 atoms): 2,493 s on 16 vCPUs (AMD EPYC).", "search over the ions' shapes, conformers and spins, with the learned potential OrbMol-v2, 4 runs (8 to 27 atoms): 68 to 325 s each on 4 vCPUs (AMD EPYC, Intel Xeon).", "ωB97X-D3(BJ) relaxations of a cation, with its vibrations, and its single points in four functionals and with spin–orbit coupling, in PySCF (27 atoms): 1,669 s on 16 vCPUs (AMD EPYC).", "ωB97X-D3(BJ) relaxations of an anion, in PySCF (27 atoms): 1,089 s on 16 vCPUs (AMD EPYC).", "ωB97X-D3(BJ) relaxations of a neutral species, with its vibrations, and its single points in four functionals and with spin–orbit coupling, and its ions at that structure, its Hartree–Fock orbitals and its dipole in small fields, in PySCF, 2 runs (19 to 25 atoms): 967 to 2,395 s each on 8 vCPUs (AMD EPYC).", "ωB97X-D3(BJ) relaxations of a cation, with its vibrations, and its single points in four functionals and with spin–orbit coupling, in PySCF, 2 runs (19 to 25 atoms): 535 to 1,357 s each on 8 vCPUs (AMD EPYC).", "ωB97X-D3(BJ) relaxations of an anion, with its vibrations, and its single points in four functionals and with spin–orbit coupling, in PySCF, 2 runs (19 to 25 atoms): 786 to 1,851 s each on 8 vCPUs (AMD EPYC).", "ωB97X-D3(BJ) relaxations of a neutral species, with its vibrations, and its single points in four functionals and with spin–orbit coupling, and its ions at that structure, its Hartree–Fock orbitals and its dipole in small fields, in PySCF, 2 runs (2 to 8 atoms): 21 to 363 s each on 4 vCPUs (AMD EPYC).", "ωB97X-D3(BJ) relaxations of a cation, with its vibrations, and its single points in four functionals and with spin–orbit coupling, in PySCF, 2 runs (2 to 8 atoms): 16 to 271 s each on 4 vCPUs (AMD EPYC).", "ωB97X-D3(BJ) relaxations of an anion, with its vibrations, and its single points in four functionals and with spin–orbit coupling, in PySCF, 2 runs (2 to 8 atoms): 16 to 289 s each on 4 vCPUs (AMD EPYC).", "search over shapes, conformers and spins, with the learned potential OrbMol-v2 (19 atoms): 71 s on 4 vCPUs (AMD EPYC)."]}